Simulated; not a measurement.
{"formula": "VSiTe", "space_group": "P4/nmm", "property": "relaxed structure and formation energy", "method": {"name": "r²SCAN+rVV10", "program": "dft", "known_error": "On layered crystals in our tests, it missed measured formation enthalpies by 0.08 eV per atom and volumes by 1.9% on average. Its competing phases and elements may have used any of our builds. Put on one zero, their energies agreed within 0.13 meV per atom in nine of ten, but about one magnetic run in fifty ended in another state."}, "notes": ["A learned potential took the relaxation's first steps, and DFT finished it. No distortion of lower symmetry was looked for, except any that an order of spins or orbitals brings, so the crystal may be unstable against one.", "The values with spin–orbit coupling rest on a further run, with no atom moved and the spins started along c. All the others leave it out.", "The hull is built from a list of measured and predicted phases of these elements, in the same method. Most of those were relaxed by a learned potential and then loosely by DFT, which in a few left the potential's cell as it was.", "In our tests the cohesive energies of 22 transition metals missed by 0.4 eV per atom on average, and a compound carries its elements' errors in proportion.", "The states at the Fermi level are averaged over about 0.1 eV.", "The formation energy is relative to bcc V, diamond Si and trigonal Te.", "Our list of phases has no other structure of this formula, so none was compared."], "caution": "Some of these results are doubtful; see the notes after them.", "structure": {"origin_choice": 2, "cell": {"a": 3.442, "c": 9.741}, "sites": [["V", "2c", 0.25, 0.25, 0.1914], ["Si", "2a", 0.75, 0.25, 0], ["Te", "2c", 0.25, 0.25, 0.6684]], "relaxed_in": "r²SCAN+rVV10", "before_relaxation": {"source": "a calculated one from the Alexandria database", "space_group": "P4/nmm", "origin_choice": 2, "cell": {"a": 3.454, "c": 9.97}, "sites": [["V", "2c", 0.25, 0.25, 0.1865], ["Si", "2a", 0.75, 0.25, 0], ["Te", "2c", 0.25, 0.25, 0.6777]]}}, "values": {"formation_energy_eV_per_atom": -0.37, "energy_above_hull_meV_per_atom": 150, "cohesive_energy_eV_per_atom": 4.46, "band_gap_eV": 0.0, "states_at_fermi_level_per_eV_per_atom": 0.63, "unenhanced_sommerfeld_coefficient_mJ_per_K2_per_mol_of_atoms": 1.49, "density_g_per_cm3": 5.95, "volume_Å3_per_atom": 19.23, "magnetic_order": "antiferromagnetic", "kind_of_order_is_decided_in_this_method": true, "net_moment_μB_per_formula_unit": 0.0, "formation_energy_with_spin_orbit_eV_per_atom": -0.367, "band_gap_with_spin_orbit_eV": 0.0, "states_at_fermi_level_with_spin_orbit_per_eV_per_atom": 0.63, "dimensions_of_bonding": 2, "is_polar": false, "nearest_neighbours_Å": {"Si–Si": 2.43, "V–Si": 2.54, "V–Te": 2.79}, "neighbours": {"V": "4 Si at 2.54 Å and 4 Te at 2.79 Å", "Si": "4 Si at 2.43 Å and 4 V at 2.54 Å", "Te": "4 V at 2.79 Å"}, "shortest_distances_of_other_pairs_Å": {"V–V": 3.44}, "lowest_mixture_of_other_formulas": [{"formula": "VSi2", "space_group": "P6_222", "share_of_atoms": 0.5, "formation_energy_eV_per_atom": -0.493, "structure_is_from": "the Materials Project"}, {"formula": "VTe2", "space_group": "Pa-3", "share_of_atoms": 0.5, "formation_energy_eV_per_atom": -0.547, "structure_is_by_analogy": true}], "energy_above_that_mixture_meV_per_atom": 150}, "notes_on_the_results": {"notes": ["Through its 4 Te, V shares edges with 4 V, and corners with 4 V (V–Te–V 121°). That count leaves out Si.", "The strongest bonds, judged by their lengths, form layers, and the shortest contact between those is Te–Te at 4.08 Å.", "DFT often gives a metal weak moments that the real one lacks, so this one's may not be real."]}, "run_times": {"relaxation_and_ground_state": ["The learned potential PET-OMat, first guess at the structure, which DFT may not use (6 atoms): 10 s on 4 vCPUs (Intel Xeon).", "r²SCAN+rVV10 single point, 5 runs (6 atoms): from 5 s (384 k-points, light settings) to 21 s (384 k-points, spin-polarised, light settings) on 4 vCPUs, summing to 52 s.", "r²SCAN+rVV10 single point, 5 runs (12 atoms, spin-polarised, light settings): from 6 s (196 k-points) to 12 s (192 k-points) on 16 vCPUs, summing to 45 s.", "r²SCAN+rVV10 relaxation, 4 runs (spin-polarised): from 13 s (6 atoms, 768 k-points, 5 steps) to 62 s (12 atoms, 384 k-points, 6 steps) on 16 vCPUs, summing to 1.7 min.", "r²SCAN+rVV10 single point with band energies (12 atoms, 384 k-points, bands at 195 k-points, spin-polarised): 36 s on 16 vCPUs (AMD EPYC).", "r²SCAN+rVV10 single point with density of states (12 atoms, 72 k-points, 576-point k-mesh for the density of states, spin-polarised): 18 s on 16 vCPUs (AMD EPYC).", "r²SCAN+rVV10+SOC single point with density of states (12 atoms, 72 k-points, 576-point k-mesh for the density of states): 53 s on 16 vCPUs (AMD EPYC).", "Together these used 72 vCPU-minutes."]}}